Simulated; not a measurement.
{"formula": "Fe3Pd", "space_group": "P4/mmm", "property": "electric field gradients and quadrupole couplings", "method": {"name": "r²SCAN", "program": "our DFT code", "known_error": "In our tests on 74 crystals, none a known magnet or with a U, 83 quadrupole couplings lay typically 10% from the measured ones, but small ones can be far off, and in four salts with nearly degenerate d orbitals Fe's Mössbauer splittings were mostly 1.6 to 3 times too large."}, "notes": ["The gradients are for atoms at rest. Vzz is the tensor's principal value of largest size. A coupling is the size of eQVzz/h, for the isotope's tabulated quadrupole moment Q (Stone, IAEA, INDC(NDS)-0833, 2021). A site's number counts its element's sites in the structure's order.", "The gradient at Pd is what is left of large parts that cancel. In our repeats of gradients over 0.3 × 10²¹ V/m² that passed our other checks, our DFT code's and VASP's sizes differed by over a quarter at 3 of 36 sites of Pd and 12 of 55 of Pt.", "The gradients are those of the magnetic state, whose order, uneven filling of the orbitals or slight distortion can give a site a gradient or an asymmetry that the structure's symmetry forbids. Where it makes a site's atoms differ, the largest is given. An NQR line leaves out the hyperfine field of that order, which would split it.", "The remaining notes are on the crystal's structure and ground state.", "r²SCAN puts the magnetic metals Cr, Fe and Co too low in energy beside many of their compounds, so one that has been made can seem unstable, most of all where that element is among its competing phases.", "r²SCAN can give a metal moments that are too large, or that the real one lacks, and can choose the wrong order."], "caution": "Some of these results are doubtful; see the notes after them.", "values": {"sites": {"Fe1": {"Vzz_1e21_V_per_m2": 1.49, "asymmetry": 0.0}, "Fe2": {"Vzz_1e21_V_per_m2": 0.87, "asymmetry": 0.0}, "Pd": {"Vzz_1e21_V_per_m2": -2.94, "asymmetry": 0.0, "Vzz_axis": "along c", "isotope": "105Pd", "quadrupole_coupling_size_MHz": 46.9, "highest_NQR_line_MHz": 14.1}}}, "structure": {"cell": {"a": 2.921, "c": 6.006}, "sites": [["Fe", "1a", 0, 0, 0], ["Fe", "2h", 0.5, 0.5, 0.2288], ["Pd", "1b", 0, 0, 0.5]], "relaxed_in": "r²SCAN", "starting_structure": "a calculated one from the Alexandria database"}, "ground_state": {"method": "r²SCAN", "program": "our DFT code", "energy_above_hull_meV_per_atom": 22, "magnetic_order": "ferromagnetic"}, "notes_on_the_results": {"notes": ["By Löwdin's projections, Pd's d orbitals hold 9.35 electrons, and dxy + dx²−y² − (dxz + dyz)/2 − dz² is +0.01, with z along the axis of Vzz. These counts move charge from anions to cations, so they compare only between sites with like neighbours, and to about 0.03 electron. A positive imbalance makes Vzz more positive, but uneven p orbitals, which aren't counted, often outweigh it.", "At Fe1 and Fe2, a coarser mesh of k-points may change the gradient by up to a quarter, or by 0.04 × 10²¹ V/m² where it is small.", "The remaining notes are on the crystal's structure and ground state.", "The crystal's relaxation moved far from the starting structure.", "The crystal's relaxation began in space group Cmmm with 4 atoms in the primitive cell, and ended within 0.03 Å of the higher symmetry of space group P4/mmm.", "The crystal lies 22 meV per atom above another structure of this formula, one from our own calculations in space group P4/nmm."]}, "run_times": {"this_property": ["Our DFT code, r²SCAN single point with electric field gradients, 2 runs (4 atoms, spin-polarised): 74 s (7,840 k-points) and 2.4 min (18,772 k-points) on 16 vCPUs (AMD EPYC).", "Our DFT code, r²SCAN single point (4 atoms, 4,096 k-points, spin-polarised): 43 s on 16 vCPUs (AMD EPYC).", "Together these used 69 vCPU-minutes."]}}